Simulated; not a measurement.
{"material": "BiAlO₃/CaHf₀.₅Sn₀.₅O₃ on BiAl₀.₇₅Y₀.₂₅O₃(001)", "family": "junctions of perovskite oxides", "design": {"substrate": "BiAl0.75Y0.25O3", "face": "001", "first": "BiAlO3", "second": "CaHf0.5Sn0.5O3"}, "junction": "BiAlO₃/CaHf₀.₅Sn₀.₅O₃ on BiAl₀.₇₅Y₀.₂₅O₃(001)", "structure": "perovskite", "substrate": "BiAl₀.₇₅Y₀.₂₅O₃", "face": "(001)", "method": {"program": "dft", "version": "0.2.0 for most permittivities and relaxations of superlattices", "settings": "PAW at 520 eV. Each layer is relaxed in r²SCAN as a strained bulk crystal. Its band edges are those of a dielectric-dependent hybrid, which is PBE0 with its share of exact exchange set once to the inverse of the layer's electronic permittivity in r²SCAN. r²SCAN adds the shifts from a finer k-mesh and from spin–orbit coupling. The potentials at the atoms of an r²SCAN superlattice line up the two layers, whose middles are held while the interfaces relax, and the barriers are the mean of its two interfaces'."}, "check_against_measurements": {"summary": "The barrier for holes was compared with five measured junctions (Schafranek et al., 2011; Treske et al., 2015; Baniecki et al., 2017; Kim et al., 2019; Hoffmann et al., 2026), which are too few for a verdict. Two of the five are photoemission values that their authors think 0.3 and 0.4 eV too small, and two more junctions were left out since laboratories disagree. Its mean error was 0.58 eV in a value, more than the measured values' mean size of 0.34 eV, and 0.43 eV in a change between two junctions, which beats predicting no change (0.73 eV) only through one of the five. Two barriers calculated as 1.1 eV were measured as 0.16 and 0.30 eV, and one calculated as −0.54 eV as 0.15 eV. HSE06, which hadn't been chosen beforehand, did better on the same five, with 0.37 eV in a value and 0.16 eV in a change. The barrier for electrons did worse than predicting no change, with a mean error of 1.2 eV on six junctions, whose values were derived from valence offsets and gaps, or from tunnelling fits that their authors call underestimates (Kim et al., 2017 and 2019; Cho et al., 2021). Alloys and the gaps are unchecked.", "properties": {"barrier for holes": {"bar": "missed, with too few cases, an error in a change of 0.43 eV, against a bar of 0.35 and 0.73 for predicting no change, and an error in a value of 0.58 eV, against a bar of 0.17", "least_change_taken_as_resolved": "0.75 eV"}}, "failed": {"barrier for electrons": "an error in a change of 0.83 eV, against a bar of 0.13 and 0.27 for predicting no change"}}, "warnings": "An alloy is one small ordered cell, the interfaces are undoped, and the atoms don't vibrate. Whether a layer could be grown, or would relax its strain, separate or take another structure, is untested. Each bulk layer keeps a centre of inversion, so a ferroelectric is calculated unpolarised. The superlattice's free planes can polarise. In five junctions with a titanate, barring their moves in the plane changed the r²SCAN line-up by up to 0.05 eV. Relaxed in the DFT code's r²SCAN, eleven alloys' lattice constants lay from 0.1% below to 0.8% above the interpolated ones, so an alloy's strains can be out by that much. Two B cations in equal amounts are in rock-salt order, whose gap may be far from a random alloy's. The layers share an AO plane at one interface and a BO₂ plane at the other, and the barriers are the mean of the two. Those planes leave no charge even where the cations' valences differ, so any electron gas is left out.", "definitions": "The barrier for electrons is the second layer's conduction edge less the first's, and that for holes is the first's valence edge less the second's. Of the four methods, the last is the result, and the only one that the check against measurements speaks of. The substrate only sets the lattice in the plane. Strain is positive under tension, against a lattice that in an alloy is interpolated linearly between calculated ones.", "barriers_from_the_first_layer_into_the_second_eV": {"r²SCAN": {"electrons": 2.218, "holes": 0.628}, "HSE06": {"electrons": 2.46, "holes": 0.761}, "dielectric-dependent hybrid": {"electrons": 2.653, "holes": 1.203}, "that hybrid with spin–orbit coupling": {"electrons": 3.089, "holes": 1.134}}, "calculated_alignment": "straddling (type I)", "layers": [{"material": "BiAlO₃", "is_an_ordered_model_of_an_alloy": false, "strains_along_the_cell_vectors_in_the_plane_percent": [2.9, 2.9], "principal_strains_in_the_plane_percent": [2.9, 2.9], "strain_along_the_growth_percent": -1.67, "mean_bonds_A": {"Al–O": 1.939}, "mean_B_O_B_angles_degrees": {"in the plane": 164.5, "across the plane": 159.8}, "electronic_permittivity_r2scan": 5.68, "share_of_exact_exchange": 0.176, "orbitals_of_the_edges_r2scan": {"valence": {"O 2s": 0.005, "O 2p": 0.842, "Al 3p": 0.007, "Bi 6s": 0.118, "Bi 6p": 0.026}, "conduction": {"O 2s": 0.124, "O 2p": 0.08, "Al 3s": 0.011, "Bi 6p": 0.784}}, "gap_eV": {"r²SCAN": 2.475, "HSE06": 3.121, "dielectric-dependent hybrid": 3.274, "that hybrid with spin–orbit coupling": 2.864}, "structure_before_relaxing_A": {"symbols": ["O", "O", "O", "O", "O", "O", "O", "O", "O", "O", "O", "O", "Al", "Al", "Al", "Al", "Bi", "Bi", "Bi", "Bi"], "cell": [[5.505, 0.0, 0.0], [0.0, 5.505, 0.0], [0.0, 0.0, 7.43647]], "positions": [[1.238625, 1.513875, -0.185937], [3.991125, 1.238625, 0.185937], [1.513875, 4.266375, -0.185937], [4.266375, 3.991125, 0.185937], [0.275212, 0.0, 1.859117], [2.477288, 2.7525, 1.859117], [1.238625, 1.513875, 3.904172], [3.991125, 1.238625, 3.532297], [1.513875, 4.266375, 3.904172], [4.266375, 3.991125, 3.532297], [-0.275212, 0.0, 5.577352], [3.027712, 2.7525, 5.577352], [0.0, 0.0, 0.0], [2.7525, 2.7525, 0.0], [0.0, 0.0, 3.718235], [2.7525, 2.7525, 3.718235], [2.7525, 0.0, 1.859117], [0.0, 2.7525, 1.859117], [2.7525, 0.0, 5.577352], [0.0, 2.7525, 5.577352]]}, "structure_after_relaxing_A": {"symbols": ["O", "O", "O", "O", "O", "O", "O", "O", "O", "O", "O", "O", "Al", "Al", "Al", "Al", "Bi", "Bi", "Bi", "Bi"], "cell": [[5.505, 0.0, 0.0], [0.0, 5.505, 0.0], [0.0, 0.0, 7.438876]], "positions": [[1.413896, 1.339652, 7.17876], [4.166396, 1.412848, 0.260116], [1.338604, 4.092152, 7.17876], [4.091104, 4.165348, 0.260116], [0.300946, 0.13808, 1.859719], [2.451554, 2.89058, 1.859719], [1.413896, 1.339652, 3.979554], [4.166396, 1.412848, 3.459322], [1.338604, 4.092152, 3.979554], [4.091104, 4.165348, 3.459322], [5.204054, -0.13808, 5.579157], [3.053446, 2.61442, 5.579157], [0.0, 0.0, 0.0], [2.7525, 2.7525, 0.0], [0.0, 0.0, 3.719438], [2.7525, 2.7525, 3.719438], [2.851883, -0.318595, 1.859719], [-0.099383, 2.433905, 1.859719], [2.653117, 0.318595, 5.579157], [0.099383, 3.071095, 5.579157]]}}, {"material": "CaHf₀.₅Sn₀.₅O₃", "is_an_ordered_model_of_an_alloy": true, "strains_along_the_cell_vectors_in_the_plane_percent": [-1.99, -1.99], "principal_strains_in_the_plane_percent": [-1.99, -1.99], "strain_along_the_growth_percent": 1.35, "mean_bonds_A": {"Hf–O": 2.063, "Sn–O": 2.048}, "mean_B_O_B_angles_degrees": {"in the plane": 145.7, "across the plane": 148.3}, "electronic_permittivity_r2scan": 3.93, "share_of_exact_exchange": 0.255, "orbitals_of_the_edges_r2scan": {"valence": {"O 2p": 0.982}, "conduction": {"O 2s": 0.098, "O 2p": 0.122, "Hf 6s": 0.02, "Hf 5d": 0.431, "Sn 5s": 0.327}}, "gap_eV": {"r²SCAN": 5.32, "HSE06": 6.342, "dielectric-dependent hybrid": 7.13, "that hybrid with spin–orbit coupling": 7.087}, "structure_before_relaxing_A": {"symbols": ["O", "O", "O", "O", "O", "O", "O", "O", "O", "O", "O", "O", "Hf", "Sn", "Sn", "Hf", "Ca", "Ca", "Ca", "Ca"], "cell": [[5.505, 0.0, 0.0], [0.0, 5.505, 0.0], [0.0, 0.0, 8.03957]], "positions": [[1.238625, 1.513875, -0.201005], [3.991125, 1.238625, 0.201005], [1.513875, 4.266375, -0.201005], [4.266375, 3.991125, 0.201005], [0.275228, 0.0, 2.009893], [2.477272, 2.7525, 2.009893], [1.238625, 1.513875, 4.22079], [3.991125, 1.238625, 3.81878], [1.513875, 4.266375, 4.22079], [4.266375, 3.991125, 3.81878], [-0.275228, 0.0, 6.029678], [3.027728, 2.7525, 6.029678], [0.0, 0.0, 0.0], [2.7525, 2.7525, 0.0], [0.0, 0.0, 4.019785], [2.7525, 2.7525, 4.019785], [2.7525, 0.0, 2.009893], [0.0, 2.7525, 2.009893], [2.7525, 0.0, 6.029678], [0.0, 2.7525, 6.029678]]}, "structure_after_relaxing_A": {"symbols": ["O", "O", "O", "O", "O", "O", "O", "O", "O", "O", "O", "O", "Hf", "Sn", "Sn", "Hf", "Ca", "Ca", "Ca", "Ca"], "cell": [[5.505, 0.0, 0.0], [0.0, 5.505, 0.0], [-0.023876, 0.0, 8.050297]], "positions": [[1.063231, 1.675977, 7.612692], [3.816041, 1.084852, 0.415912], [1.665083, 4.420148, 7.634385], [4.417893, 3.829023, 0.437604], [0.535054, 0.185778, 2.014391], [2.205508, 2.938278, 2.010757], [1.051603, 1.667648, 4.44106], [3.827669, 1.076523, 3.587544], [1.653455, 4.428477, 4.462753], [4.429521, 3.837352, 3.609237], [4.94607, -0.185778, 6.035906], [3.275616, 2.566722, 6.03954], [-0.0, -0.0, 0.0], [2.7525, 2.7525, 0.0], [-0.011938, -0.0, 4.025148], [2.740562, 2.7525, 4.025148], [2.80551, -0.257825, 1.997252], [-0.064948, 2.494675, 2.027896], [2.675614, 0.257825, 6.053045], [0.041072, 3.010325, 6.022401]]}}], "superlattice": {"thicknesses_A": {"BiAlO₃": 20.5, "CaHf₀.₅Sn₀.₅O₃": 26.2}, "atoms_held": [1, 3, 6, 8, 11, 14, 17, 20, 23, 26, 29, 31, 34, 36, 39, 42, 45, 48, 51, 53, 56, 59, 63, 66, 70, 73, 76, 79, 82, 85, 89, 92, 95, 98, 102, 105, 108, 111, 115, 118], "structure_before_relaxing_A": {"symbols": ["O", "O", "O", "O", "O", "O", "O", "O", "O", "O", "O", "O", "O", "O", "O", "O", "O", "O", "O", "O", "O", "O", "O", "O", "O", "O", "O", "O", "O", "O", "O", "O", "O", "Al", "Al", "Al", "Al", "Al", "Al", "Al", "Al", "Al", "Al", "Al", "Bi", "Bi", "Bi", "Bi", "Bi", "Bi", "Bi", "Bi", "Bi", "Bi", "Bi", "O", "O", "O", "O", "O", "O", "O", "O", "O", "O", "O", "O", "O", "O", "O", "O", "O", "O", "O", "O", "O", "O", "O", "O", "O", "O", "O", "O", "O", "O", "O", "O", "O", "O", "O", "O", "O", "O", "O", "Hf", "Hf", "Hf", "Sn", "Sn", "Sn", "Sn", "Sn", "Sn", "Sn", "Hf", "Hf", "Hf", "Ca", "Ca", "Ca", "Ca", "Ca", "Ca", "Ca", "Ca", "Ca", "Ca", "Ca", "Ca", "Ca"], "cell": [[5.505, 0.0, 0.0], [0.0, 5.505, 0.0], [-0.077597, 0.0, 46.620374]], "positions": [[1.336299, 1.339652, 46.360258], [1.413896, 1.339652, 7.17876], [1.413896, 1.339652, 14.617636], [4.166396, 1.412848, 7.698992], [4.166396, 1.412848, 15.137868], [1.261007, 4.092152, 46.360258], [1.338604, 4.092152, 7.17876], [1.338604, 4.092152, 14.617636], [4.091104, 4.165348, 7.698992], [4.091104, 4.165348, 15.137868], [0.300946, 0.13808, 1.859719], [0.300946, 0.13808, 9.298595], [0.300946, 0.13808, 16.737471], [2.451554, 2.89058, 1.859719], [2.451554, 2.89058, 9.298595], [2.451554, 2.89058, 16.737471], [1.413896, 1.339652, 3.979554], [1.413896, 1.339652, 11.41843], [1.413896, 1.339652, 18.857306], [4.166396, 1.412848, 3.459322], [4.166396, 1.412848, 10.898198], [4.166396, 1.412848, 18.337074], [1.338604, 4.092152, 3.979554], [1.338604, 4.092152, 11.41843], [1.338604, 4.092152, 18.857306], [4.091104, 4.165348, 3.459322], [4.091104, 4.165348, 10.898198], [4.091104, 4.165348, 18.337074], [5.204054, 5.36692, 5.579157], [5.204054, 5.36692, 13.018033], [3.053446, 2.61442, 5.579157], [3.053446, 2.61442, 13.018033], [3.053446, 2.61442, 20.456909], [0.0, 0.0, 0.0], [0.0, 0.0, 7.438876], [0.0, 0.0, 14.877752], [2.7525, 2.7525, 7.438876], [2.7525, 2.7525, 14.877752], [0.0, 0.0, 3.719438], [0.0, 0.0, 11.158314], [0.0, 0.0, 18.59719], [2.7525, 2.7525, 3.719438], [2.7525, 2.7525, 11.158314], [2.7525, 2.7525, 18.59719], [2.851883, 5.186405, 1.859719], [2.851883, 5.186405, 9.298595], [2.851883, 5.186405, 16.737471], [5.405617, 2.433905, 1.859719], [5.405617, 2.433905, 9.298595], [5.405617, 2.433905, 16.737471], [2.653117, 0.318595, 5.579157], [2.653117, 0.318595, 13.018033], [0.099383, 3.071095, 5.579157], [0.099383, 3.071095, 13.018033], [0.099383, 3.071095, 20.456909], [1.081138, 1.675977, 22.031878], [1.057262, 1.675977, 30.082175], [1.033386, 1.675977, 38.132472], [3.810072, 1.084852, 22.885395], [3.786196, 1.084852, 30.935692], [3.76232, 1.084852, 38.985989], [3.816041, 1.084852, 0.415912], [1.68299, 4.420148, 22.053571], [1.659114, 4.420148, 30.103868], [1.635238, 4.420148, 38.154165], [4.411924, 3.829023, 22.907087], [4.388048, 3.829023, 30.957384], [4.364172, 3.829023, 39.007681], [4.417893, 3.829023, 0.437604], [0.529085, 0.185778, 24.483874], [0.505209, 0.185778, 32.534171], [0.481333, 0.185778, 40.584468], [2.199539, 2.938278, 24.48024], [2.175663, 2.938278, 32.530537], [2.151787, 2.938278, 40.580834], [1.045634, 1.667648, 26.910543], [1.021758, 1.667648, 34.96084], [0.997882, 1.667648, 43.011137], [3.8217, 1.076523, 26.057027], [3.797824, 1.076523, 34.107324], [3.773948, 1.076523, 42.157621], [1.647486, 4.428477, 26.932236], [1.62361, 4.428477, 34.982533], [1.599734, 4.428477, 43.03283], [4.423552, 3.837352, 26.07872], [4.399676, 3.837352, 34.129017], [4.3758, 3.837352, 42.179314], [4.963977, 5.319222, 20.455092], [4.940101, 5.319222, 28.505389], [4.916225, 5.319222, 36.555686], [4.892349, 5.319222, 44.605983], [3.269647, 2.566722, 28.509023], [3.245771, 2.566722, 36.55932], [3.221895, 2.566722, 44.609617], [-0.005969, 0.0, 22.469483], [-0.029845, 0.0, 30.51978], [-0.053721, 0.0, 38.570077], [2.746531, 2.7525, 22.469483], [2.722655, 2.7525, 30.51978], [2.698779, 2.7525, 38.570077], [2.7525, 2.7525, 0.0], [-0.017907, 0.0, 26.494631], [-0.041783, 0.0, 34.544928], [-0.065659, 0.0, 42.595225], [2.734593, 2.7525, 26.494631], [2.710717, 2.7525, 34.544928], [2.686841, 2.7525, 42.595225], [2.799541, 5.247175, 24.466735], [2.775665, 5.247175, 32.517032], [2.751789, 5.247175, 40.567329], [5.434083, 2.494675, 24.497379], [5.410207, 2.494675, 32.547676], [5.386331, 2.494675, 40.597973], [2.693521, 0.257825, 20.472231], [2.669645, 0.257825, 28.522528], [2.645769, 0.257825, 36.572825], [2.621893, 0.257825, 44.623122], [0.035103, 3.010325, 28.491884], [0.011227, 3.010325, 36.542181], [-0.012649, 3.010325, 44.592478]]}, "structure_after_relaxing_A": {"symbols": ["O", "O", "O", "O", "O", "O", "O", "O", "O", "O", "O", "O", "O", "O", "O", "O", "O", "O", "O", "O", "O", "O", "O", "O", "O", "O", "O", "O", "O", "O", "O", "O", "O", "Al", "Al", "Al", "Al", "Al", "Al", "Al", "Al", "Al", "Al", "Al", "Bi", "Bi", "Bi", "Bi", "Bi", "Bi", "Bi", "Bi", "Bi", "Bi", "Bi", "O", "O", "O", "O", "O", "O", "O", "O", "O", "O", "O", "O", "O", "O", "O", "O", "O", "O", "O", "O", "O", "O", "O", "O", "O", "O", "O", "O", "O", "O", "O", "O", "O", "O", "O", "O", "O", "O", "O", "Hf", "Hf", "Hf", "Sn", "Sn", "Sn", "Sn", "Sn", "Sn", "Sn", "Hf", "Hf", "Hf", "Ca", "Ca", "Ca", "Ca", "Ca", "Ca", "Ca", "Ca", "Ca", "Ca", "Ca", "Ca", "Ca"], "cell": [[5.505, 0.0, 0.0], [0.0, 5.505, 0.0], [-0.077597, 0.0, 46.620374]], "positions": [[0.94874, 1.622461, 46.303211], [1.413896, 1.339652, 7.17876], [1.418301, 1.341851, 14.631242], [4.166396, 1.412848, 7.698992], [4.18256, 1.428562, 15.113978], [1.448709, 4.407255, 46.191705], [1.338604, 4.092152, 7.17876], [1.335237, 4.093264, 14.624231], [4.091104, 4.165348, 7.698992], [4.080855, 4.179295, 15.121823], [0.278944, 0.143212, 1.836861], [0.300946, 0.13808, 9.298595], [0.272128, 0.14262, 16.735327], [2.342823, 2.760163, 1.899474], [2.451554, 2.89058, 9.298595], [2.490244, 2.911996, 16.735345], [1.310335, 1.387306, 3.996545], [1.413896, 1.339652, 11.41843], [1.363957, 1.417763, 18.819841], [4.010095, 1.256089, 3.464181], [4.166396, 1.412848, 10.898198], [4.193186, 1.52907, 18.36519], [1.377278, 4.117712, 4.005012], [1.338604, 4.092152, 11.41843], [1.412943, 4.177263, 18.825317], [4.145801, 4.070016, 3.44419], [4.091104, 4.165348, 10.898198], [4.064423, 4.2607, 18.421001], [5.175447, 5.3634, 5.581157], [5.204054, 5.36692, 13.018033], [3.051129, 2.604772, 5.576316], [3.053446, 2.61442, 13.018033], [3.116721, 2.604021, 20.47157], [0.01459, -0.011653, -0.147055], [0.0, 0.0, 7.438876], [-0.017138, -0.00824, 14.869008], [2.7525, 2.7525, 7.438876], [2.767945, 2.753192, 14.868882], [0.023517, -0.036576, 3.728855], [0.0, 0.0, 11.158314], [0.049351, -0.086585, 18.598121], [2.765703, 2.775639, 3.735463], [2.7525, 2.7525, 11.158314], [2.711468, 2.761507, 18.620038], [3.018306, 5.363076, 1.903257], [2.851883, 5.186405, 9.298595], [2.81715, 5.139477, 16.752199], [5.577722, 2.401452, 1.812547], [5.405617, 2.433905, 9.298595], [5.427551, 2.393479, 16.70648], [2.6993, 0.321359, 5.56211], [2.653117, 0.318595, 13.018033], [0.134545, 3.044972, 5.586998], [0.099383, 3.071095, 13.018033], [-0.04067, 2.497002, 20.268219], [0.987582, 1.790612, 22.197767], [1.057262, 1.675977, 30.082175], [1.032377, 1.679422, 38.132409], [3.85447, 1.137936, 22.897432], [3.786196, 1.084852, 30.935692], [3.760028, 1.094431, 38.990933], [3.959871, 1.146842, 0.255187], [1.791835, 4.5439, 22.126821], [1.659114, 4.420148, 30.103868], [1.632339, 4.426533, 38.156675], [4.39769, 3.86673, 22.895655], [4.388048, 3.829023, 30.957384], [4.357883, 3.837129, 39.016722], [4.335225, 4.021564, 0.293845], [0.540519, 0.179688, 24.501639], [0.505209, 0.185778, 32.534171], [0.470147, 0.196588, 40.596193], [2.200168, 2.957734, 24.499907], [2.175663, 2.938278, 32.530537], [2.143963, 2.94558, 40.56909], [1.057016, 1.662538, 26.921365], [1.021758, 1.667648, 34.96084], [0.966518, 1.71708, 43.00542], [3.832169, 1.086971, 26.05874], [3.797824, 1.076523, 34.107324], [3.765498, 1.088299, 42.16919], [1.642182, 4.424363, 26.95926], [1.62361, 4.428477, 34.982533], [1.622682, 4.465507, 43.012703], [4.426902, 3.844192, 26.075775], [4.399676, 3.837352, 34.129017], [4.370374, 3.85494, 42.21404], [5.148569, 5.710067, 20.439528], [4.934479, 5.319983, 28.511733], [4.916225, 5.319222, 36.555686], [4.937911, 5.363185, 44.649574], [3.277332, 2.568638, 28.514886], [3.245771, 2.566722, 36.55932], [3.177656, 2.57676, 44.576925], [0.033659, -0.043467, 22.512626], [-0.029845, 0.0, 30.51978], [-0.055862, 0.006545, 38.577626], [2.725058, 2.767611, 22.498856], [2.722655, 2.7525, 30.51978], [2.697539, 2.759113, 38.561617], [2.73641, 2.792308, -0.114513], [-0.015695, 0.001184, 26.509134], [-0.041783, 0.0, 34.544928], [-0.065633, 0.021449, 42.629613], [2.73812, 2.762162, 26.503397], [2.710717, 2.7525, 34.544928], [2.66241, 2.760572, 42.55905], [2.818067, 5.26937, 24.451302], [2.775665, 5.247175, 32.517032], [2.74528, 5.261598, 40.573215], [5.423404, 2.479375, 24.485965], [5.410207, 2.494675, 32.547676], [5.372462, 2.504214, 40.61401], [2.780641, 0.029598, 20.266803], [2.66886, 0.264396, 28.528231], [2.645769, 0.257825, 36.572825], [2.657721, 0.212792, 44.645733], [0.040669, 3.012139, 28.493176], [0.011227, 3.010325, 36.542181], [-0.037152, 3.038372, 44.623611]]}}, "run_times": ["r²SCAN relaxation of a strained layer in the DFT code, 4 runs (20 atoms): 30 to 85 s each on 16 vCPUs (AMD EPYC, Intel Xeon).", "r²SCAN bands and permittivity of a strained layer in the DFT code, 2 runs (20 atoms): 40 to 238 s each on 16 vCPUs (AMD EPYC).", "r²SCAN, HSE06, dielectric-dependent hybrid and spin–orbit levels of a strained layer in the DFT code, 2 runs (20 atoms): 68 to 149 s each on 16 vCPUs (AMD EPYC).", "r²SCAN relaxation of the superlattice (120 atoms): 319 s on 16 vCPUs (Intel Xeon)."]}